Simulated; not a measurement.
{"formula": "Er6CoBr10", "space_group": "P-1", "property": "surface energy and band edges", "of": {"face": "(0 1 0)", "termination": "Br, with Br at 0.72 Å and Er at 1.40 Å beneath it as cut"}, "method": {"name": "r²SCAN+rVV10 on a slab", "program": "our DFT code", "known_error": "Magnets with a gap are untested, and on ten faces of other crystals ionisation energies were on average 0.8 eV too low in r²SCAN and 0.4 eV off in HSE06, and up to 1.7 and 1.1 too low."}, "notes": ["The slab was started in the crystal's magnetic order, and no other was tried at the face.", "The cut breaks 3.2 Er–Br (2.99 Å) bonds per nm², for the two new faces together.", "The slab's atoms weren't shaken in DFT, so any distortion that orders the orbitals at the face may have been missed. In our tests with a U on six faces whose ions have a choice of orbitals, shaking lowered two surface energies, by 12 and 23%.", "The band edges leave out the 4f levels of Er, which may really lie in the gap and set the ionisation energy or the affinity.", "The slab is bare and stoichiometric. A learned potential (PET-OMat) chose its cut and starting positions, from which r²SCAN+rVV10 relaxed it, with its middle held. A reconstruction may have been missed.", "The remaining notes are on the crystal's structure and ground state.", "Er is calculated as trivalent, with its 4f electrons held in the core, so their moment and levels are left out. Its PAW file is pslibrary's, regenerated with an added f projector that was set by agreement with VASP.", "r²SCAN+rVV10 can choose the wrong magnetic order, or give one to a crystal that really has none."], "caution": "The crystal's structure or ground state is in some doubt; see the notes after the results.", "structure": {"cell": {"a": 7.11, "b": 8.77, "c": 8.919, "alpha": 108.28, "beta": 97.33, "gamma": 105.54}, "sites": [["Er", "2i", 0.0289, 0.7131, 0.9134], ["Er", "2i", 0.1201, 0.0433, 0.7517], ["Er", "2i", 0.3629, 0.1362, 0.1775], ["Co", "1a", 0, 0, 0], ["Br", "2i", 0.088, 0.3739, 0.8204], ["Br", "2i", 0.2064, 0.7325, 0.6442], ["Br", "2i", 0.2656, 0.0899, 0.4661], ["Br", "2i", 0.3597, 0.4648, 0.2771], ["Br", "2i", 0.4499, 0.8141, 0.0893]], "relaxed_in": "r²SCAN+rVV10", "starting_structure": "a calculated one from the Materials Project", "slab": {"atoms": 51, "thickness_A": 23.6, "surface_cell": {"a": 7.11, "b": 8.92, "gamma": 82.7}}}, "values": {"surface_energy_J_per_m2": 0.21, "ionisation_energy_eV": 4.05, "electron_affinity_eV": 3.79, "gap_at_face_eV": 0.26, "tensile_surface_stress_averaged_over_directions_N_per_m": 0.0, "outer_atoms_move_out_from_slab_middle_A": {"Br": 0.01}}, "ground_state": {"method": "r²SCAN+rVV10", "program": "our DFT code", "energy_above_hull_meV_per_atom": 0, "magnetic_order_without_4f_moments": "ferromagnetic", "kind_of_order_is_decided_in_this_method": false}, "notes_on_the_results": {"notes": ["A calculation of the band edges in HSE06 failed, since the slab's spins changed in one of its runs.", "The remaining notes are on the crystal's structure and ground state.", "The magnetic order is undecided, since the lowest states are too close to rank with confidence.", "The gap depends on the order: in r²SCAN+rVV10 and on the same k-points, another state, with opposed spins and no net moment, has a gap that is 0.11 eV wider.", "In r²SCAN+rVV10, a gap as narrow as this crystal's is often half the real one, or less."]}, "run_times": {"this_property": ["The learned potential PET-OMat, first guess at the structure, which DFT may not use (17 atoms): 10 s on 4 vCPUs (Intel Xeon).", "The learned potential PET-OMat, screening and relaxations of candidate slabs, 4 runs: from 32 s (at most 96 atoms, 1 face) to 4.3 min (at most 200 atoms, 5 faces) on 16 vCPUs, summing to 9.3 min.", "Our DFT code, r²SCAN+rVV10 relaxation in a fixed cell, 6 runs (spin-polarised, cell with vacuum): from 2.8 min (34 atoms, 12 k-points, 5 steps) to 14 min (85 atoms, 8 k-points, 4 steps) on 16 vCPUs (Intel Xeon), summing to 31 min.", "Our DFT code, r²SCAN+rVV10 single point, 12 runs (spin-polarised): from 34 s (17 atoms, 80 k-points) to 9.1 min (85 atoms, 8 k-points, cell with vacuum) on 16 vCPUs, summing to 28 min.", "Our DFT code, r²SCAN+rVV10 single point with band energies, 5 runs (spin-polarised): from 14 s (17 atoms, 18 k-points, bands at 1 k-point) to 18 min (85 atoms, 8 k-points, bands at 17 k-points, cell with vacuum) on 16 vCPUs (Intel Xeon), summing to 32 min.", "Our DFT code, HSE06 single point with band energies, 3 runs (17 atoms, 18 k-points, spin-polarised): from 14 min to 23 min (both of those: bands at 5 k-points) on 16 vCPUs, summing to 57 min.", "Our DFT code, PBEsol+U single point, 4 runs (17 atoms, 8 k-points, spin-polarised): 32 to 34 s each on 4 vCPUs (AMD EPYC), summing to 2.2 min.", "Our DFT code, PBEsol+U search for the lowest filling of the orbitals (17 atoms, 8 k-points, spin-polarised, light settings): 22 s on 4 vCPUs (AMD EPYC).", "Our DFT code, HSE06 single point, 2 runs (34 atoms, 6 k-points, spin-polarised, cell with vacuum): 2.4 to 2.9 h each on 16 vCPUs (Intel Xeon).", "Our DFT code, HSE06 single point, unfinished (51 atoms, 6 k-points, spin-polarised, cell with vacuum): 5.0 h on 32 vCPUs (Intel Xeon).", "Together these used 287 vCPU-hours.", "These runs were for 3 cuts of its faces together."]}}